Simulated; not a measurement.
{"formula": "Sm2O3", "space_group": "C2/m", "property": "the band gap in LAK, TASK, mTASK or HLE17, semilocal stand-ins for a hybrid", "method": {"name": "a meta-GGA made for gaps, starting from the crystal as relaxed in r²SCAN", "program": "VASP 6.6.1", "settings": {"functional": "LAK"}, "run_in": "LAK", "in_general": "Each meta-GGA is self-consistent on the ground state's structure and magnetic order, without spin–orbit coupling. In our tests against measured gaps, mean errors for s–p semiconductors and wide-gap insulators were: TASK +0.1 and −0.5 eV, mTASK +0.4 and +0.5, LAK −0.2 and −2.4, HLE17 −0.3 and −1.7, and r²SCAN −0.6 and −2.5. All were low for oxides with empty d shells, and TASK averaged −0.7 in oxides and fluorides. VASP gives the levels, and our own scripts find the band edges. Any check in GPAW calls Libxc through a wrapper of our own for LAK and HLE17, and makes some of its PAW files afresh.", "caveats": ["Our PAW files hold the 4f electrons of Sm in the core, as those of a trivalent ion, so its 4f moments and levels are left out unless a method treats that shell by name."]}, "values": {"band_gap_in_LAK_in_eV": 4.41, "excess_of_the_least_direct_gap_over_the_band_gap_in_LAK_in_eV": 0.13}, "structure": {"cell": {"a": 14.233, "b": 3.614, "c": 8.856, "beta": 99.92}, "sites": [["Sm", "4i", 0.1348, 0, 0.4879], ["Sm", "4i", 0.1904, 0, 0.1377], ["Sm", "4i", 0.4663, 0, 0.188], ["O", "2a", 0, 0, 0], ["O", "4i", 0.027, 0, 0.6558], ["O", "4i", 0.2963, 0, 0.3744], ["O", "4i", 0.3248, 0, 0.0279], ["O", "4i", 0.3712, 0, 0.7155]], "relaxed_in": "r²SCAN", "starting_structure": "a measured one from the Crystallography Open Database"}, "notes_on_the_results": {"notes": ["Band gap in LAK, by VASP, on the structure that r²SCAN gave: 4.41 eV, indirect, from Γ to the zone-boundary point k = (1, 0, 0). The least direct gap is 4.54 eV, at a point near k = (0.88, 0, −0.06). Here k is in the reciprocal axes of the conventional cell.", "Band gap in r²SCAN itself, by our DFT code in the ground state: 4.28 eV, indirect, from Γ to the zone-boundary point k = (1, 0, 0)."]}, "run_times": {"this_calculation": ["VASP, LAK ground state and band-edge search (15 atoms, 60 k-points): 4.7 min on 16 vCPUs (Intel Xeon)."]}}